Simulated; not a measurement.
{"formula": "Bi2MnTe4", "space_group": "R-3m", "property": "the elastic constants, and the bulk, shear and Young's moduli, in a hybrid", "method": {"name": "small strains in a hybrid, starting from the crystal as relaxed in r²SCAN0", "program": "dft", "run_in": "r²SCAN0", "as_run": ["The DFT code strained the relaxed crystal in r²SCAN0. Its stresses aren't corrected for its coarse k-mesh, since we make no such correction for a magnetic insulator."], "by_quantity": ["bulk modulus: r²SCAN0, Hill's mean"], "in_general": "The crystal is strained slightly along each independent direction, in the hybrid that relaxed it and its own magnetic order. Each cell's atoms are relaxed on a coarse k-mesh, and r²SCAN's change of stress on a fine one corrects for that, except in a magnetic or correlated insulator, or where a strain nearly closes r²SCAN's gap. The moduli are Hill's means at 0 K. The DFT code relaxes the crystal and each strained cell's atoms, and gives the stresses. Our own scripts combine them and fit the constants."}, "notes": ["The DFT code strained the relaxed crystal in r²SCAN0. Its stresses aren't corrected for its coarse k-mesh, since we make no such correction for a magnetic insulator."], "caution": "Some of these results are doubtful; see the notes after them.", "structure": {"cell": {"a": 4.332, "c": 42.663}, "sites": [["Bi", "6c", 0, 0, 0.4202], ["Mn", "3a", 0, 0, 0], ["Te", "6c", 0, 0, 0.1266], ["Te", "6c", 0, 0, 0.2962]], "relaxed_in": "r²SCAN0", "starting_structure": "a measured one from the Crystallography Open Database"}, "values": {"bulk_modulus_in_GPa": 23, "shear_modulus_in_GPa": 15, "Young's_modulus_in_GPa": 36}, "notes_on_the_results": {"notes": ["Elastic constants in GPa (atoms relaxed under strains of about 1%, x along a and y in the plane of a and b): C₁₁ = 68.4, C₁₂ = 22.2, C₁₃ = 10.8, C₃₃ = 22.4, C₄₄ = 9.9, C₁₄ = 2.5.", "A polycrystal, by Hill's mean: bulk modulus 23.5 GPa, shear modulus 14.5 GPa, Young's modulus 36.1 GPa, Poisson's ratio 0.24. The crystal is so anisotropic that the mean is only a rough guide, since Reuss's and Voigt's bounds put the bulk modulus between 19.5 and 27.4 GPa."]}, "run_times": {"this_calculation": ["r²SCAN0 relaxation in a fixed cell for the elastic constants, 5 runs (14 atoms, 25 k-points, spin-polarised): from 5.5 min (1 step) to 2.0 h (8 steps) on 16 vCPUs, summing to 3.8 h."]}}